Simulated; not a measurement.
{"material": "amorphous SiO₂/largely crystalline HfO₂ with an oxide layer of 50% Mo and 50% Y", "family": "dipole layers between amorphous silica and largely crystalline hafnia", "design": {"dopant": "Y", "codopant": "Mo", "share": 50}, "added_cations_1e14_per_cm2": {"Mo": 3.63, "Y": 3.63}, "method": "Learned potentials made this structure. NEP89 quenched the two films, and PET-MAD relaxed them, and then, with every mass set to 25 u, melted the middle of the stack at 5000 K, held it at 3200 K for 4.5 ps, cooled it to 1400 K in 9 ps and then to 100 K, and relaxed it. r²SCAN at 500 eV (PAW, Γ point, dipole correction) then relaxed it for up to 12 steps, towards 0.12 eV/Å. Atoms tagged 0 stayed where the potentials put them, and those tagged 2 moved as one body. The undoped stacks' and crystalline oxides' values were calculated beforehand in the DFT code, with the same PAW files. A threshold shift is the vacuum step of a blank, which is the same stack with a layer of HfO₂, less this stack's.", "check_against_measurements": "This method missed its check: for six elements, differences between mean shifts were 0.32 V off, where 0.25 was allowed and predicting no change gives 0.44. That supports a large change's direction, and not its size. The other quantities are unchecked. No measured shift was compared for Mo. Measured with Y alone, in other stacks: −0.14 V for 0.1 nm of its oxide, and −0.22 V for 0.7 nm (Zheng et al., IEEE Transactions on Electron Devices, 2022).", "limits": "There is no silicon channel, gate metal or fixed charge, and the layer was put at the interface by hand. The potentials have no explicit long-range electrostatics. PET-MAD's energies favour large dipoles more than r²SCAN's do, so it probably exaggerates differences between layers. The slab's free faces can set its gap. The melt's height is fixed by an assumed volume for each oxide, which the added thickness mostly repeats.", "note": "This is one small glass. Its step scatters from glass to glass by 0.6 to 1.2 V, depending on the layer, so only the mean of many is a prediction. A state's shares are as the DFT code divides it among the atoms, and another division would give other shares.", "zero_of_the_shifts": "The blank only adds HfO₂ to HfO₂, which should shift nothing, yet its vacuum step lies 0.26 ± 0.05 V from that of the stack with no layer, for an unknown cause. So the zero of these shifts is unsure by about that much, and those from the blank were mostly more negative than the measured ones. This layer's mean shift is negative from the blank and positive from the stack with no layer, so the calculation doesn't show which way it moves a threshold.", "threshold_shift_of_all_cells_V": {"mean": -0.226, "standard_error": 0.074, "cells": 128, "mean_from_the_stack_with_no_layer": 0.039}, "r2SCAN": {"vacuum_step_hafnia_less_silica_eV": -0.594, "slab_gap_eV": 2.149, "highest_filled_state_shares": {"Si": 0.0, "O": 0.96, "Hf": 0.04, "Mo": 0.0, "Y": 0.0}, "lowest_empty_state_shares": {"Si": 0.01, "O": 0.38, "Hf": 0.01, "Mo": 0.58, "Y": 0.01}, "threshold_shift_V": -0.824, "largest_force_left_eV_per_angstrom": 0.091, "dopants": {"Mo": {"effective_coordination_number": 4.42, "oxygen_bond_angstrom": 1.816, "share_of_its_oxygens_on_Si": 0.33, "share_of_its_oxygens_on_Hf": 0.33}, "Y": {"effective_coordination_number": 5.48, "oxygen_bond_angstrom": 2.253, "share_of_its_oxygens_on_Si": 0.33, "share_of_its_oxygens_on_Hf": 0.62}}, "Si_O_Si_bridges": 41, "oxygens_on_one_Si": 13, "O_O_bonds": 0}, "structure_from_the_learned_potentials": {"cell_angstrom": [10.5, 10.5, 30.0], "elements": "Si O O Si Si Si Si O O Si Si O Si O O O O O O Si O O Si O O O O Si O Si O Si O O O O O O Si O O O Si O Si O Si Si O Si O Si Si O O Si O O O O O O O Si O Si O O O O O O O O O Hf Hf Hf O O O Hf O Hf O Hf O Hf Hf Hf O O O Hf O O Hf Hf O O Hf Hf O O O Hf O O Hf O O Hf O O O O O Hf Hf O O Hf O O Hf O O Hf Hf O O O O O O O O O O O Hf O O O O O Mo O Mo O O Y O O O O Y O O O Y O Y O O O Mo O O Mo", "tags": "00011000001101010111011001100101111101110100111110001101111001001010101012121222221222212211211211212121112211121121212211221222211121121121112211111111111111111111111111", "positions_angstrom": [[0.76, 0.581, 5.852], [4.452, 4.374, 8.018], [8.65, 3.185, 6.741], [4.448, 3.92, 11.848], [9.701, 4.333, 10.586], [4.683, 7.5, 6.551], [5.706, 1.906, 5.944], [0.191, 9.733, 6.558], [2.17, 0.05, 5.199], [8.631, 1.666, 6.152], [6.38, 7.697, 10.331], [4.757, 7.617, 10.326], [9.533, 9.768, 7.701], [6.4, 3.953, 15.793], [4.379, 6.017, 5.938], [3.437, 4.809, 12.736], [1.183, 1.844, 6.777], [7.896, 3.932, 18.606], [0.162, 5.509, 11.206], [10.08, 1.268, 11.346], [5.341, 3.475, 5.68], [4.496, 0.574, 9.967], [7.086, 5.455, 12.077], [3.704, 10.429, 7.454], [3.813, 7.754, 7.907], [6.37, 0.835, 11.574], [6.393, 7.661, 15.531], [9.352, 4.511, 7.345], [2.787, 3.875, 6.041], [2.483, 8.206, 16.594], [4.206, 8.718, 5.561], [8.727, 1.413, 14.148], [10.41, 9.608, 9.043], [7.231, 1.922, 13.748], [7.52, 5.083, 20.683], [8.763, 0.642, 10.612], [7.197, 1.58, 5.402], [6.934, 9.21, 10.158], [3.246, 4.352, 9.145], [7.006, 7.034, 11.67], [8.646, 0.603, 7.394], [3.712, 3.569, 10.466], [1.56, 3.396, 6.988], [2.054, 3.38, 8.534], [3.39, 7.474, 9.442], [1.139, 5.972, 18.36], [0.258, 6.83, 12.202], [5.912, 1.464, 12.944], [0.153, 8.177, 11.289], [7.62, 7.162, 7.7], [9.89, 1.242, 5.159], [4.726, 0.668, 8.484], [7.542, 10.266, 11.249], [4.834, 2.631, 12.735], [8.622, 8.436, 7.697], [0.843, 9.278, 10.318], [7.039, 6.796, 9.151], [2.268, 8.573, 9.887], [5.767, 4.747, 11.48], [9.582, 4.357, 8.941], [0.354, 4.46, 6.709], [9.724, 6.925, 13.42], [4.675, 0.869, 5.224], [4.265, 4.461, 6.393], [10.269, 2.829, 10.908], [3.661, 10.243, 5.829], [2.859, 5.911, 9.499], [8.454, 5.859, 7.116], [6.968, 5.582, 13.687], [5.608, 1.663, 7.561], [8.297, 4.614, 11.393], [6.298, 7.531, 6.813], [9.466, 7.116, 18.965], [6.527, 1.484, 24.839], [9.989, 5.085, 21.192], [5.089, 1.483, 23.313], [6.365, 1.19, 18.605], [10.344, 4.979, 23.309], [6.201, 10.232, 23.026], [8.972, 4.978, 24.777], [3.675, 6.739, 22.834], [10.339, 1.483, 23.31], [4.361, 5.934, 14.88], [5.086, 8.485, 23.319], [3.673, 10.236, 22.831], [7.674, 10.232, 24.411], [8.933, 3.223, 22.826], [3.965, 6.721, 20.721], [7.677, 6.731, 24.412], [7.677, 3.228, 24.409], [1.834, 9.927, 19.846], [1.987, 7.034, 15.559], [3.715, 8.488, 24.791], [8.282, 3.601, 16.636], [10.108, 8.454, 21.205], [8.927, 6.733, 22.827], [3.702, 10.321, 20.595], [8.606, 10.164, 20.749], [1.275, 8.484, 24.838], [7.597, 1.335, 20.159], [2.424, 6.733, 24.416], [9.038, 3.499, 20.511], [6.21, 3.232, 23.018], [10.085, 1.437, 21.078], [9.82, 10.065, 19.108], [3.917, 3.082, 20.72], [0.96, 3.231, 23.018], [6.532, 4.979, 24.839], [0.745, 1.212, 19.354], [4.948, 10.27, 19.052], [3.674, 5.136, 18.957], [2.426, 3.231, 24.412], [3.782, 7.985, 17.45], [2.221, 3.272, 17.707], [0.953, 6.733, 23.025], [4.555, 8.568, 21.229], [0.951, 10.234, 23.025], [8.594, 6.825, 20.754], [2.422, 10.234, 24.415], [8.967, 8.483, 24.782], [7.297, 9.87, 18.017], [9.021, 10.336, 17.076], [3.717, 1.484, 24.787], [3.682, 3.23, 22.83], [6.102, 4.88, 19.216], [6.202, 6.734, 23.028], [1.28, 4.98, 24.838], [10.338, 8.484, 23.311], [5.093, 4.98, 23.314], [0.159, 3.238, 19.313], [9.322, 2.589, 15.094], [2.174, 7.268, 20.313], [8.923, 10.234, 22.824], [4.896, 4.882, 21.18], [4.865, 1.398, 21.271], [6.527, 8.482, 24.841], [2.623, 1.706, 20.028], [5.675, 6.843, 19.62], [1.274, 1.486, 24.84], [7.538, 8.532, 20.74], [0.727, 8.232, 19.476], [8.185, 5.744, 15.987], [3.721, 4.982, 24.783], [8.967, 1.478, 24.784], [1.792, 6.8, 12.881], [7.821, 1.66, 17.2], [6.388, 5.784, 15.544], [10.144, 4.344, 16.767], [2.728, 5.798, 14.151], [9.14, 8.474, 16.303], [5.317, 2.97, 19.161], [10.152, 6.604, 16.797], [9.805, 1.298, 12.946], [5.062, 0.374, 13.903], [0.851, 0.255, 11.068], [8.692, 0.053, 15.014], [0.873, 2.775, 15.992], [5.962, 5.888, 17.368], [7.943, 9.549, 12.6], [0.248, 1.098, 17.325], [8.252, 8.303, 14.256], [1.792, 4.503, 14.78], [5.831, 8.206, 17.941], [2.881, 9.554, 15.609], [1.134, 8.476, 17.442], [2.149, 4.25, 20.709], [3.9, 0.53, 15.312], [4.848, 0.987, 16.662], [2.767, 1.786, 15.0], [1.935, 4.527, 18.931]]}, "structure_after_r2SCAN": {"cell_angstrom": [10.5, 10.5, 30.0], "elements": "Si O O Si Si Si Si O O Si Si O Si O O O O O O Si O O Si O O O O Si O Si O Si O O O O O O Si O O O Si O Si O Si Si O Si O Si Si O O Si O O O O O O O Si O Si O O O O O O O O O Hf Hf Hf O O O Hf O Hf O Hf O Hf Hf Hf O O O Hf O O Hf Hf O O Hf Hf O O O Hf O O Hf O O Hf O O O O O Hf Hf O O Hf O O Hf O O Hf Hf O O O O O O O O O O O Hf O O O O O Mo O Mo O O Y O O O O Y O O O Y O Y O O O Mo O O Mo", "tags": "00011000001101010111011001100101111101110100111110001101111001001010101012121222221222212211211211212121112211121121212211221222211121121121112211111111111111111111111111", "positions_angstrom": [[0.76, 0.581, 5.852], [4.452, 4.374, 8.018], [8.65, 3.185, 6.741], [4.545, 3.866, 11.765], [9.766, 4.274, 10.568], [4.683, 7.5, 6.551], [5.706, 1.906, 5.944], [0.191, 9.733, 6.558], [2.17, 0.05, 5.199], [8.631, 1.666, 6.152], [6.411, 7.644, 10.361], [4.789, 7.576, 10.338], [9.533, 9.768, 7.701], [6.469, 3.762, 15.869], [4.379, 6.017, 5.938], [3.584, 4.819, 12.631], [1.183, 1.844, 6.777], [8.038, 3.671, 18.57], [0.244, 5.434, 11.174], [10.136, 1.198, 11.295], [5.341, 3.475, 5.68], [4.542, 0.496, 9.965], [7.11, 5.33, 11.996], [3.704, 10.429, 7.454], [3.813, 7.754, 7.907], [6.494, 0.906, 11.501], [6.512, 7.448, 15.432], [9.352, 4.511, 7.345], [2.787, 3.875, 6.041], [2.598, 8.023, 16.524], [4.206, 8.718, 5.561], [8.823, 1.249, 14.135], [10.441, 9.548, 9.021], [7.295, 1.737, 13.82], [7.675, 4.872, 20.614], [8.84, 0.539, 10.56], [7.197, 1.58, 5.402], [6.956, 9.156, 10.192], [3.261, 4.322, 9.153], [7.033, 6.938, 11.689], [8.646, 0.603, 7.394], [3.729, 3.473, 10.435], [1.56, 3.396, 6.988], [2.054, 3.38, 8.534], [3.428, 7.438, 9.447], [1.312, 5.819, 18.313], [0.344, 6.746, 12.184], [5.996, 1.412, 12.916], [0.212, 8.104, 11.274], [7.62, 7.162, 7.7], [9.89, 1.242, 5.159], [4.726, 0.668, 8.484], [7.588, 10.239, 11.236], [4.981, 2.642, 12.725], [8.622, 8.436, 7.697], [0.877, 9.215, 10.296], [7.062, 6.778, 9.153], [2.309, 8.531, 9.884], [5.842, 4.66, 11.248], [9.582, 4.357, 8.941], [0.354, 4.46, 6.709], [9.756, 6.815, 13.356], [4.675, 0.869, 5.224], [4.265, 4.461, 6.393], [10.319, 2.757, 10.846], [3.661, 10.243, 5.829], [2.893, 5.879, 9.519], [8.454, 5.859, 7.116], [6.892, 5.266, 13.594], [5.608, 1.663, 7.561], [8.376, 4.534, 11.385], [6.298, 7.531, 6.813], [9.61, 6.887, 18.915], [6.683, 1.232, 24.81], [10.144, 4.841, 21.156], [5.245, 1.231, 23.285], [6.523, 0.961, 18.59], [10.5, 4.726, 23.28], [6.357, 9.98, 22.998], [9.128, 4.725, 24.749], [3.831, 6.486, 22.805], [10.495, 1.23, 23.282], [4.401, 5.73, 14.932], [5.243, 8.232, 23.29], [3.829, 9.984, 22.802], [7.83, 9.979, 24.383], [9.09, 2.971, 22.797], [4.113, 6.472, 20.701], [7.833, 6.478, 24.383], [7.834, 2.976, 24.381], [1.992, 9.693, 19.819], [2.036, 6.827, 15.547], [3.872, 8.236, 24.762], [8.384, 3.382, 16.607], [10.274, 8.207, 21.162], [9.083, 6.481, 22.798], [3.859, 10.069, 20.577], [8.772, 9.918, 20.723], [1.431, 8.231, 24.81], [7.758, 1.095, 20.133], [2.58, 6.481, 24.387], [9.199, 3.266, 20.471], [6.366, 2.979, 22.989], [10.246, 1.18, 21.054], [9.983, 9.837, 19.074], [4.077, 2.835, 20.686], [1.117, 2.978, 22.99], [6.689, 4.727, 24.81], [0.909, 0.984, 19.336], [5.106, 10.044, 19.032], [3.85, 4.945, 18.888], [2.582, 2.978, 24.384], [3.921, 7.796, 17.344], [2.383, 3.122, 17.656], [1.11, 6.48, 22.997], [4.704, 8.324, 21.201], [1.108, 9.982, 22.996], [8.758, 6.594, 20.723], [2.578, 9.982, 24.386], [9.124, 8.23, 24.753], [7.469, 9.65, 18.026], [9.188, 10.121, 17.071], [3.873, 1.231, 24.759], [3.838, 2.977, 22.801], [6.245, 4.67, 19.16], [6.358, 6.481, 22.999], [1.437, 4.728, 24.81], [10.494, 8.231, 23.282], [5.249, 4.728, 23.286], [0.324, 3.001, 19.296], [9.44, 2.42, 15.074], [2.335, 7.05, 20.292], [9.08, 9.981, 22.796], [5.065, 4.632, 21.136], [5.016, 1.151, 21.238], [6.684, 8.23, 24.813], [2.787, 1.479, 19.973], [5.794, 6.628, 19.583], [1.431, 1.234, 24.811], [7.701, 8.292, 20.727], [0.895, 7.995, 19.43], [8.369, 5.521, 15.757], [3.877, 4.729, 24.755], [9.123, 1.225, 24.756], [1.848, 6.702, 12.887], [7.967, 1.428, 17.154], [6.578, 5.58, 15.484], [10.245, 4.154, 16.78], [2.823, 5.636, 14.13], [9.233, 8.262, 16.27], [5.474, 2.743, 19.125], [10.298, 6.411, 16.745], [9.849, 1.213, 12.887], [5.089, 0.266, 13.74], [0.915, 0.198, 11.027], [8.892, -0.12, 14.987], [0.998, 2.607, 15.997], [6.273, 5.759, 17.348], [7.932, 9.549, 12.616], [0.408, 0.902, 17.302], [8.357, 8.224, 14.224], [1.902, 4.29, 14.68], [5.965, 8.017, 17.921], [2.986, 9.312, 15.466], [1.27, 8.332, 17.396], [2.342, 4.071, 20.666], [4.022, 0.294, 15.236], [5.057, 0.578, 16.572], [2.921, 1.607, 15.103], [2.101, 4.356, 18.896]]}, "run_times": ["melt and quench of 2 cells with the learned potential PET-MAD, 64 runs (170 atoms): 2,051 to 5,493 s each on 4 vCPUs (AMD EPYC, Intel Xeon).", "r²SCAN relaxation, 128 runs (170 atoms): 131 to 1,350 s each on 16 vCPUs (AMD EPYC, Intel Xeon).", "HSE06 single point, 4 runs (170 atoms): 487 to 845 s each on 16 vCPUs (AMD EPYC, Intel Xeon)."]}